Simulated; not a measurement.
{"formula": "RbAgUS3", "space_group": "Cmcm", "property": "a calculation that gave no result", "of": {"calculation": "a core-hole calculation", "settings": {"element": "Rb"}}, "method": {"name": "a core-hole calculation in r²SCAN, for the crystal as relaxed in r²SCAN+rVV10", "program": "VASP 6.6.1"}, "notes": ["The remaining notes are on the crystal's structure and ground state.", "A partly filled 5f shell has several states in r²SCAN, and a calculation can end in one that is up to 0.1 eV per atom above the lowest, with another gap and another ranking of the magnetic orders.", "The ground state's moments on uranium are the spins alone, without the orbital moments that spin–orbit coupling brings. The real moments on uranium, and their order, may be quite different, or they may vanish.", "r²SCAN puts the filled 5f levels of uranium too high and the empty ones too low, so the real gap may be much wider than r²SCAN's.", "r²SCAN+rVV10 can choose the wrong magnetic order, or give one to a crystal that really has none."], "caution": "The crystal's structure or ground state is in some doubt; see the notes after the results.", "structure": {"cell": {"a": 4.108, "b": 14.315, "c": 10.503}, "sites": [["Rb", "4c", 0, 0.2587, 0.25], ["Ag", "4c", 0, 0.5461, 0.25], ["U", "4a", 0, 0, 0], ["S", "4c", 0, 0.9408, 0.25], ["S", "8f", 0, 0.376, 0.5401]], "relaxed_in": "r²SCAN+rVV10", "starting_structure": "a measured one from the Crystallography Open Database"}, "ground_state": {"method": "r²SCAN+rVV10", "program": "our DFT code", "energy_above_hull_meV_per_atom": 0, "magnetic_order": "antiferromagnetic"}, "notes_on_the_results": {"notes": ["The electrons did not reach self-consistency.", "The remaining notes are on the crystal's structure and ground state.", "In its magnetic order, a distortion shifts atoms by up to 0.01 Å, which is averaged out in the structure that is given."]}, "run_times": {"this_calculation": ["VASP, r²SCAN ground state with its core levels (12 atoms, 144 k-points, spin-polarised): 1.9 h on 16 vCPUs (AMD EPYC).", "VASP, r²SCAN ΔSCF core-level binding energy from a ground state and a core-hole run, with its SCF unconverged (36 atoms, 8 k-points, spin-polarised): 92 min on 16 vCPUs (Intel Xeon).", "Together these used 54 vCPU-hours."]}}